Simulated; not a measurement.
{"formula": "CuInS2", "space_group": "I-42d", "property": "relaxed structure and ground state", "method": {"name": "vdW-DF-cx", "program": "VASP 6.6.1", "in_general": "The crystal is relaxed with density functional theory in VASP, a plane-wave PAW code, using vdW-DF-cx, a nonlocal van der Waals functional, with spin. DFT starts from a learned potential's guess (PET-MAD or PET-OMat) where that lies near the starting structure, and from the starting structure too where the guess goes far. A few collinear magnetic orders are tried wherever a moment survives, and the relaxation keeps the starting symmetry unless such an order lowers it. All this is at 0 K, for perfectly ordered crystals, without zero-point energy, spin–orbit coupling or a Hubbard U. VASP gives the energies, forces and stresses, and our own optimiser moves the atoms and the cell, with the stress corrected for the finite cutoff."}, "values": {"volume_Å3_per_atom": 21.03, "density_g_per_cm3": 4.79, "formation_energy_eV_per_atom": -0.501, "band_gap_eV": 0.0, "magnetic_order": "none"}, "structure": {"cell": {"a": 5.506, "c": 11.102}, "sites": [["Cu", "4a", 0, 0, 0], ["In", "4b", 0, 0, 0.5], ["S", "8d", 0.2184, 0.25, 0.125]], "relaxed_in": "vdW-DF-cx", "starting_structure": "a measured one from the Crystallography Open Database", "before_relaxation": {"space_group": "I-42d", "cell": {"a": 5.523, "c": 11.12}, "sites": [["Cu", "4a", 0, 0, 0], ["In", "4b", 0, 0, 0.5], ["S", "8d", 0.214, 0.25, 0.125]]}}, "measured": ["Measured at an unlisted temperature: a = 5.523 Å and c = 11.120 Å (Brandt et al., Solid State Communications, 1973; COD 9009929). The relaxed volume is 0.8% smaller. In the measured cell, the relaxed fractional coordinates put every atom within 0.03 Å of its measured place."], "notes_on_the_results": {"notes": ["Relaxed CuInS₂: space group I-42d, 8 atoms in the primitive cell, 21.03 Å³ per atom, 4.79 g/cm³", "Neighbours: Cu has 4 S at 2.29 Å [CuS₄ tetrahedron]. In has 4 S at 2.49 Å [InS₄ tetrahedron]. S has 2 Cu at 2.29 Å and 2 In at 2.49 Å. The shortest Cu–In distance is 3.89 Å, Cu–Cu 3.91 Å and In–In 3.91 Å.", "Formation energy: −0.501 eV per atom, from fcc Cu (space group Fm-3m), tetragonal In (space group I4/mmm) and orthorhombic S₈ (space group Fddd).", "Magnetism: no moments. No lower state came from starting with parallel spins.", "Band gap (vdW-DF-cx): none, or under 0.05 eV, as the valence and conduction bands touch or nearly do. They are at most 0.02 eV apart, and the search goes no further. The density of states at the Fermi level, averaged over about 0.1 eV, is under 0.02 per eV per atom."]}, "run_times": {"this_calculation": ["VASP, vdW-DF-cx single point, 4 runs (8 atoms): from 29 s (147 k-points, light settings) to 58 s (245 k-points) on 16 vCPUs, summing to 3.0 min.", "The learned potential PET-OMat, finite-difference Hessian to precondition DFT's relaxation (8 atoms): 10 s on 4 vCPUs (AMD EPYC).", "VASP, vdW-DF-cx relaxation (8 atoms, 147 k-points, 3 steps): 2.4 min on 16 vCPUs (Intel Xeon).", "VASP, vdW-DF-cx single point with band energies (8 atoms, 245 k-points, bands at 364 k-points): 4.7 min on 16 vCPUs (AMD EPYC).", "Together these used 2.7 vCPU-hours."]}}